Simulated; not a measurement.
{"formula": "Zn5Al7", "space_group": "Pmm2", "property": "orbital make-up of the electronic states", "method": {"name": "r²SCAN, with Löwdin's projections of the states", "program": "our DFT code", "known_error": "In our tests on 61 crystals, our DFT code and VASP agreed within 0.05 eV on a centre and 1 point on a share nine times in ten, but another choice of orbitals often changes a share by 10 to 60% of itself, and typically moves a centre by 0.1 eV, or by 0.3 for an early metal's d and 0.7 for a metal's p."}, "notes": ["Our DFT code projects the states on free atoms' orbitals, made orthogonal by Löwdin's method, and our own script averages over energy, so counts and shares are approximate.", "A shell's centre is the mean energy of the middle 80% of its filled states, over all its element's atoms, and its marks are the means around their 10% and 90% points. Its count includes its share of the bonds, so a formally empty shell has one too.", "In our tests against measurement (in arXiv:1505.05245 and arXiv:2007.11150), r²SCAN put the d states of Zn and Cd 1.6 to 3.2 eV too high.", "Energies are from the Fermi level, and states are counted down to −17 eV. A shell may have gaps between its marks, so its centre is a mean and needn't be a level. Weight in a distant band can pull a mark far out, and the centre too.", "Densities of states are of both spins, and are converged to about 5%, except beside narrow peaks and in dips. Those at the Fermi level are averaged over about 0.1 eV, so beside a steep edge they take in its tail."], "caution": "Some of these results are doubtful; see the notes after them.", "structure": {"cell": {"a": 2.803, "b": 11.828, "c": 5.579}, "sites": [["Zn", "1a", 0, 0, 0], ["Zn", "2g", 0, 0.3333, 0.4849], ["Zn", "2h", 0.5, 0.1655, 0.7434], ["Al", "1a", 0, 0, 0.5035], ["Al", "1d", 0.5, 0.5, 0.2305], ["Al", "1d", 0.5, 0.5, 0.7302], ["Al", "2g", 0, 0.3307, 0.982], ["Al", "2h", 0.5, 0.1661, 0.2453]], "relaxed_in": "r²SCAN", "starting_structure": "a calculated one from the Alexandria database"}, "values": {"filled_shells": {"Zn 3d": {"electrons_per_atom": 9.9, "centre_eV": -7.96, "lower_mark_eV": -8.4, "upper_mark_eV": -7.5}, "Al 3p": {"electrons_per_atom": 2.5, "centre_eV": -4.57, "lower_mark_eV": -9.0, "upper_mark_eV": -0.9}}, "states_at_the_fermi_level_per_eV_per_atom": 0.33, "mean_states_per_eV_per_atom_in_ranges_from_the_fermi_level": {"−1.5 to 0 eV": 0.3, "−0.3 to 0 eV": 0.31, "0 to 0.3 eV": 0.34, "0 to 1.5 eV": 0.34}, "shares_at_the_fermi_level_percent": {"Al 3p": 48, "Zn 3d": 2, "the rest": 50}, "states_at_the_fermi_level_per_eV_per_atom_of_its_element": {"Zn 3d": 0.014, "Al 3p": 0.27}}, "ground_state": {"method": "r²SCAN", "program": "our DFT code", "energy_above_hull_meV_per_atom": 36, "magnetic_order": "none"}, "notes_on_the_results": {"notes": ["Within 1.5 eV of the Fermi level the density of states, per eV and atom and averaged over about 0.1 eV, is highest (0.37) at the upper end of that range. Within 1.5 eV of the Fermi level it is lowest (0.29) at −1.10 eV.", "The rest of the states lies in shells that aren't named, such as most elements' outer s, or in no orbital, as between the atoms. At the Fermi level it is so large that the named shells are a poor description. Most metals' empty p shells aren't projected on, so their neighbours' counts and shares take in part of that weight."]}, "run_times": {"this_property": ["Our DFT code, r²SCAN single point with density of states (12 atoms, 273 k-points, 1,656-point k-mesh for the density of states): 40 s on 16 vCPUs (AMD EPYC)."]}}